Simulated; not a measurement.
{"formula": "YNi2In", "space_group": "P6_3/mmc", "property": "relaxed structure and formation energy", "method": {"name": "r²SCAN", "program": "dft", "known_error": "On alloys and other crystals with few anions or none in our tests, it missed measured formation enthalpies by 0.05 eV per atom and volumes by 1.5% on average. Its competing phases and elements may have used any of our builds. Put on one zero, their energies agreed within 0.13 meV per atom in nine of ten, but about one magnetic run in fifty ended in another state."}, "notes": ["A learned potential took the relaxation's first steps, and DFT finished it. No distortion of lower symmetry was looked for, except any that an order of spins or orbitals brings, so the crystal may be unstable against one.", "The hull is built from a list of measured and predicted phases of these elements, in the same method. Most of those were relaxed by a learned potential and then loosely by DFT, which in a few left the potential's cell as it was.", "In our tests the cohesive energies of 22 transition metals missed by 0.4 eV per atom on average, and a compound carries its elements' errors in proportion.", "The states at the Fermi level are averaged over about 0.1 eV.", "The formation energy is relative to hcp Y (ferromagnetic in r²SCAN, unlike the real metal; the moments lower that metal by about 40 meV per Y atom), ferromagnetic fcc Ni and tetragonal In."], "structure": {"cell": {"a": 4.367, "c": 8.53}, "sites": [["Y", "2c", "1/3", "2/3", 0.25], ["Ni", "4f", "1/3", "2/3", 0.5798], ["In", "2a", 0, 0, 0]], "relaxed_in": "r²SCAN", "before_relaxation": {"source": "a calculated one from the Alexandria database", "space_group": "P6_3/mmc", "cell": {"a": 4.421, "c": 8.519}, "sites": [["Y", "2c", "1/3", "2/3", 0.25], ["Ni", "4f", "1/3", "2/3", 0.5826], ["In", "2a", 0, 0, 0]]}}, "values": {"formation_energy_eV_per_atom": -0.397, "energy_above_hull_meV_per_atom": 69, "cohesive_energy_eV_per_atom": 4.35, "band_gap_eV": 0.0, "states_at_fermi_level_per_eV_per_atom": 0.68, "unenhanced_sommerfeld_coefficient_mJ_per_K2_per_mol_of_atoms": 1.6, "density_g_per_cm3": 7.57, "volume_Å3_per_atom": 17.61, "magnetic_order": "none", "dimensions_of_bonding": 3, "is_polar": false, "nearest_neighbours_Å": {"Ni–In": 2.61, "Y–Ni": 2.81}, "neighbours": {"Y": "8 Ni (2 at 2.81 and 6 at 2.91 Å) and 6 In at 3.30 Å", "Ni": "3 In at 2.61 Å, 4 Y (1 at 2.81 and 3 at 2.91 Å) and 4 Ni (3 at 2.87 and 1 at 2.90 Å)", "In": "6 Ni at 2.61 Å and 6 Y at 3.30 Å"}, "lowest_mixture_of_other_formulas": [{"formula": "Y3Ni2In4", "space_group": "P-6", "share_of_atoms": 0.441, "formation_energy_eV_per_atom": -0.593, "structure_is_by_analogy": true}, {"formula": "YNi4In", "space_group": "F-43m", "share_of_atoms": 0.324, "formation_energy_eV_per_atom": -0.362, "structure_is_by_analogy": true}, {"formula": "Y5Ni19", "space_group": "R-3m", "share_of_atoms": 0.235, "formation_energy_eV_per_atom": -0.325, "structure_is_by_analogy": true}], "energy_above_that_mixture_meV_per_atom": 58}, "notes_on_the_results": {"notes": ["The crystal lies 69 meV per atom above another structure of this formula, one built by analogy with a form of NdNi₂In, in space group Pmma. That structure has a formation energy of −0.466 eV per atom and 17.6 Å³ per atom, and is listed with 8 atoms in its primitive cell. On its own mesh of k-points, that structure's gap is zero in r²SCAN.", "The relaxed crystal is itself among the listed phases, one built by analogy with a form of YPt₂In.", "No lower state came from starting with parallel or opposed spins."]}, "run_times": {"relaxation_and_ground_state": ["The learned potential PET-OMat, first guess at the structure, which DFT may not use (8 atoms): 10 s on 4 vCPUs (Intel Xeon).", "r²SCAN single point, 9 runs (8 atoms): from 10 s (256 k-points, light settings) to 30 s (256 k-points, spin-polarised, light settings) on 4 vCPUs (Intel Xeon), summing to 3.1 min.", "r²SCAN single point, 2 runs (16 atoms, 128 k-points, spin-polarised, light settings): 24 to 27 s each on 16 vCPUs (Intel Xeon).", "r²SCAN relaxation (8 atoms, 405 k-points, 5 steps): 29 s on 4 vCPUs (Intel Xeon).", "r²SCAN relaxation (8 atoms, 726 k-points, 4 steps): 13 s on 16 vCPUs (Intel Xeon).", "r²SCAN single point with band energies (8 atoms, 405 k-points, bands at 147 k-points): 22 s on 4 vCPUs (Intel Xeon).", "Together these used 33 vCPU-minutes."]}}